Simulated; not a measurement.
{"formula": "Cu3GaTe4", "space_group": "R3m", "property": "band gap", "method": {"name": "HSE06, without phonons or spin–orbit coupling", "program": "dft", "known_error": "In our tests HSE06 closed several narrow gaps, of up to 0.3 eV, and an optical one of 0.75 eV. A zero can also be false where the real crystal has a lower symmetry."}, "notes": ["The calculation keeps the crystal's symmetry, so it could miss a gap that needs orbitals or charges to order, or atoms to pair."], "caution": "The crystal's structure or ground state is in some doubt; see the notes after the results.", "structure": {"cell": {"a": 4.168, "c": 41.022}, "sites": [["Cu", "3a", 0, 0, 0], ["Cu", "3a", 0, 0, 0.2523], ["Cu", "3a", 0, 0, 0.5055], ["Ga", "3a", 0, 0, 0.7464], ["Te", "3a", 0, 0, 0.1905], ["Te", "3a", 0, 0, 0.4425], ["Te", "3a", 0, 0, 0.6838], ["Te", "3a", 0, 0, 0.9384]], "relaxed_in": "r²SCAN+rVV10", "starting_structure": "a calculated one from the Alexandria database"}, "values": {"band_gap_eV": 0.0, "band_gap_with_spin_orbit_eV": null}, "ground_state": {"method": "r²SCAN+rVV10", "program": "dft", "energy_above_hull_meV_per_atom": 52, "band_gap_eV": 0.0, "band_gap_with_spin_orbit_eV": 0.0, "magnetic_order": "none"}, "notes_on_the_results": {"notes": ["HSE06 with spin–orbit coupling wasn't run, since so plain a metal would have no gap with it either.", "The remaining notes are on the crystal's structure and ground state.", "Another structure of this formula, one from Alexandria in space group Pmn2_1, lies 34 meV per atom below the crystal."]}, "run_times": {"this_property": ["HSE06 single point with band energies (8 atoms, 100 k-points, bands at 5 k-points): 70 s on 16 vCPUs (Intel Xeon).", "HSE06 single point (8 atoms, 100 k-points): 30 s on 16 vCPUs (Intel Xeon).", "Together these used 27 vCPU-minutes."]}}